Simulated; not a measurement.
{"formula": "K2CuGa3Se6", "space_group": "C2/c", "property": "an insulator's optical gap, which is its quasiparticle gap less the exciton's binding", "method": {"name": "G₀W₀ with the Wannier–Mott model, starting from the crystal as relaxed in r²SCAN+rVV10", "program": "dft", "as_run": ["Optical gap by G₀W₀, with the Wannier–Mott model in place of the Bethe–Salpeter equation, in the DFT code, from r²SCAN's states on its structure from r²SCAN+rVV10. Spin–orbit coupling, phonons and the ions' screening are left out."], "by_quantity": ["optical gap: G₀W₀ and the Wannier–Mott model, for the lowest exciton, which may be dark or indirect; with the binding by the Wannier–Mott model"], "in_general": "The lowest singlet exciton's binding energy is taken off G₀W₀'s gap from r²SCAN. Spin–orbit coupling, phonons and the ions' screening are left out. The result missed 45 measured optical gaps above 3 eV by 0.4 eV on average, against HSE06's 0.8. It averaged 0.3 eV too low above 5 eV. Those tests extrapolated the basis, where this calculation takes the DFT code's correction for it, and their errors needn't hold where compact d or f levels form a band edge. The DFT code calculates the quasiparticle levels and solves the equation. Our own scripts extrapolate both in k-points, apply the DFT code's correction for the incomplete basis, subtract the binding from the gap, and use the Wannier–Mott formula for an exciton that is too wide.", "caveats": ["No parameter was fitted to measurement, but r²SCAN is G₀W₀'s usual start here because it came nearest to measured gaps in tests, which may have included this crystal."]}, "notes": ["Optical gap by G₀W₀, with the Wannier–Mott model in place of the Bethe–Salpeter equation, in the DFT code, from r²SCAN's states on its structure from r²SCAN+rVV10. Spin–orbit coupling, phonons and the ions' screening are left out."], "caution": "Some of these results are doubtful; see the notes after them.", "values": {"optical_gap_by_G₀W₀_and_the_Wannier–Mott_model_in_eV": "2.64 (with the binding by the Wannier–Mott model)", "energy_of_the_lowest_direct_exciton_by_G₀W₀_and_the_Wannier–Mott_model_in_eV": 2.64, "excess_of_the_least_direct_gap_over_the_band_gap_by_G₀W₀_before_the_exciton_in_eV": 0, "binding_energy_of_the_exciton_that_the_optical_gap_counts_in_eV": "0.08 (by the Wannier–Mott model)", "band_gap_by_G₀W₀_before_the_exciton_in_eV": 2.72, "is_found_to_have_a_dark_or_weak_lowest_exciton_with_no_bright_line_within_0.4_eV_(counted_as_no_if_its_brightness_isn't_calculated)": false}, "structure": {"cell": {"a": 10.986, "b": 11.01, "c": 20.649, "beta": 97.7}, "sites": [["K", "8f", 0.0861, 0.1924, 0.0811], ["K", "8f", 0.1706, 0.4331, 0.4187], ["Cu", "8f", 0.2505, 0.3129, 0.2501], ["Ga", "4e", 0, 0.0576, 0.25], ["Ga", "4e", 0, 0.5679, 0.25], ["Ga", "8f", 0.0336, 0.1874, 0.8817], ["Ga", "8f", 0.2173, 0.437, 0.6192], ["Se", "8f", 0.0867, 0.3003, 0.5484], ["Se", "8f", 0.1008, 0.4336, 0.1814], ["Se", "8f", 0.114, 0.0569, 0.6798], ["Se", "8f", 0.1349, 0.1922, 0.3186], ["Se", "8f", 0.1497, 0.3177, 0.82], ["Se", "8f", 0.1887, 0.0741, 0.9518]], "relaxed_in": "r²SCAN+rVV10", "starting_structure": "a measured one from the Crystallography Open Database"}, "notes_on_the_results": {"notes": ["Band gap by G₀W₀: 2.72 eV, direct, at Γ. Other k-points, in another valley or along a flat band, lie so near an edge in energy that whether the gap is direct is too close to tell. Taken at face value, the valence band is 0.02 eV lower at the zone-boundary point k = (0.5, 0.5, 0) than at Γ. Here k is in the reciprocal axes of the conventional cell.", "The bands' curvature at r²SCAN's least direct gap suggests an exciton with a radius of 16 Å, too wide for the equation's k-meshes, so the equation wasn't tried. The Wannier–Mott model stands in, with r²SCAN's masses and an electronic permittivity of 5.53 by perturbation theory. It gives a binding energy of 0.08 eV. The exciton's brightness isn't calculated.", "Optical gap: 2.64 eV, with a numerical error of about 0.25 eV. That error's share from the basis isn't measured for this crystal, but is taken as 40% of G₀W₀'s correction for it, and at least 0.25 eV.", "The compact d levels of Cu converge very slowly with the basis in GW, so where they form a band edge, the gap rests on the DFT code's correction for that basis, and may be off by a few tenths of an eV."], "on_the_method": {"caveats": ["The bands' curvature at r²SCAN's least direct gap suggests an exciton with a radius of 16 Å, too wide for the equation's k-meshes, so the equation wasn't tried. The Wannier–Mott model stands in, with r²SCAN's masses and an electronic permittivity of 5.53 by perturbation theory. It gives a binding energy of 0.08 eV.", "The compact d levels of Cu converge very slowly with the basis in GW, so where they form a band edge, the gap rests on the DFT code's correction for that basis, and may be off by a few tenths of an eV."], "uncertainty_of_the_calculation": {"optical gap": "0.25 eV"}}}, "run_times": {"this_calculation": ["G₀W₀@r²SCAN quasiparticle energies with their ground state (48 atoms, 2 k-points, 3,154 bands, 100 eV screening cutoff): 3.9 min on 16 vCPUs (Intel Xeon).", "G₀W₀@r²SCAN quasiparticle energies with their ground state, 2 runs (48 atoms, 3,154 bands, 100 eV screening cutoff): 4.7 min (4 k-points) and 4.8 min (8 k-points) on 60 vCPUs (Intel Xeon).", "G₀W₀@r²SCAN quasiparticle energies without the basis correction, with their ground state (48 atoms, 8 k-points, 3,154 bands, 100 eV screening cutoff): 4.2 min on 60 vCPUs (Intel Xeon).", "G₀W₀@r²SCAN quasiparticle energies with the basis correction, with their ground state (48 atoms, 8 k-points, 1,884 bands, 100 eV screening cutoff): 2.4 min on 60 vCPUs (Intel Xeon).", "r²SCAN+rVV10 single point with band energies (48 atoms, 9 k-points, bands at 1 k-point): 16 s on 16 vCPUs (Intel Xeon).", "r²SCAN single point, 2 runs (48 atoms): 11 s (9 k-points) and 32 s (36 k-points) on 16 vCPUs (AMD EPYC).", "r²SCAN single point with band energies, 3 runs (48 atoms): from 36 s (9 k-points, bands at 12 k-points) to 2.8 min (36 k-points, bands at 53 k-points) on 16 vCPUs, summing to 4.4 min.", "r²SCAN DFPT permittivity and Born charges with their ground state (48 atoms, 24 k-points, 128-point k-mesh for the field's response in a reduced basis): 34 min on 32 vCPUs (AMD EPYC).", "Together these used 36 vCPU-hours."]}}